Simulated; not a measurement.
{"material": "AlN with Sc on 50% of the cation sites, with the dopants confined to every second basal plane, stress-free", "series": ["AlN with 24 Sc on cation sites, in a cell of 48 formula units, stress-free: the dopants' arrangement changes", "AlN with n Sc on cation sites, in a cell of 48 formula units, with the dopants confined to every second basal plane, stress-free: the number n changes"], "method": "Plane-wave PAW DFT in our DFT code, with static nuclei, in a neutral periodic cell of 48 formula units, Al24Sc24N48. Structures were searched with the learned potential PET-MAD, which also proposed the steps, and relaxed on r²SCAN+rVV10's forces at the k-point (¼, ¼, ¼). Values in r²SCAN, PBEsol and LDA are each relaxed again in that functional, on its own lattice, and HSE06's are single points on the r²SCAN+rVV10 structures. Energies, gaps and charges are taken on four k-points that include Γ, after a search for lower electronic states, which also tries spin in the main method, and in the others if the gap is narrow. A gap is between the last filled and the first empty level there, a defect's included. The smooth cutoff is centred at 570 eV, or 510 eV in HSE06. The cell's size and c/a are free, and it keeps its hexagonal shape. Coordinations are Hoppe's effective ones, with their weighted bond lengths. The dopants' and vacancies' sites aren't searched again in the reversed state, so it can differ in energy. Uniform reversal is a climbing elastic band on which the columns of atoms along c are held in step. The atoms are otherwise free. A barrier is its top over the starting state. That top wasn't tested for a second unstable direction, so a lower way may lie beside it. The polarisation is half the charge that a reversal moves along c, by Berry phases. Those phases, and the images' and the reversed state's energies, are at (¼, ¼, ¼). The steepest slope is the field along c at which the band's own path would run downhill throughout. Nothing is relaxed in a field, so it only estimates the intrinsic coercive field. Real films switch by nuclei and moving walls, at lower fields. The free path holds no atoms, and its barrier depends on the cell's size. It was searched with PET-MAD, on which its way between the saddles rests. The other methods have only the saddle that is highest in the main one.", "known_errors": ["The checks against measurements give mean differences, for r²SCAN+rVV10 unless another method is named. Our marks were set beforehand. A value's is in brackets, and changes between compositions or stresses have to be within 50% of their size, with 80% going the right way.", "The polarisation, against the remanent one of AlScN, AlBN, AlYN, AlGdN, GaScN and ZnMgO films: 7% off on 15 values (mark 10%); the changes are 37% off; 6 of 6 go the right way. This met our marks.", "The steepest slope of a uniform reversal's energy against its polarisation, in stress-free cells, against alloy films' coercive fields: 4.0 times as large on 9 values (mark 50%). This missed our marks. In clamped AlScN it's 6 times. Films switch by nuclei and moving walls.", "That slope's relative changes, against those of coercive fields: the changes are 39% off; 12 of 14 go the right way. This met our marks.", "Barriers have no measured values. Other dopants weren't checked, nor the effects of vacancies.", "VASP's r²SCAN+rVV10 differs by 1% on 6 barriers (of 228 meV per formula unit on average).", "In undoped crystals, on 24 barriers (of 409 meV per formula unit on average), the differences from the RPA are 3% for r²SCAN+rVV10, 4% for r²SCAN, 8% for PBEsol, 4% for LDA and 2% for HSE06.", "The free path is searched twice, the second time harder, and the lower sound one is kept. ", "Our DFT code warns that the Berry phases' mesh is coarse, but 2×2×4 k-points changed 7 polarisations by 0.2% at most.", "Another quasi-random arrangement of the dopants changed 12 uniform barriers by 4% on average, and 19 meV per formula unit at most."], "starting_state": {"r²SCAN+rVV10": {"a_A": 3.321, "c_A": 5.147, "c_over_a": 1.55, "mean_u": 0.3912, "least_and_most_buckling_of_a_column_A": [0.42, 0.7], "volume_per_cation_site_A3": 24.57, "by_element": {"Sc": {"coordination": 3.9, "bond_A": 2.042, "bader_charge_e": 1.87}, "Al": {"coordination": 3.9, "bond_A": 1.946, "bader_charge_e": 2.48}, "N": {"coordination": 3.8, "bond_A": 1.988, "bader_charge_e": -2.17}}}, "gap_eV": {"r²SCAN+rVV10": 3.61, "HSE06": 4.51}}, "uniform_reversal": {"by the layered hexagonal structure": {"motion": "Each buckled layer flattens, and buckles the other way.", "barrier_meV_per_formula_unit": {"r²SCAN+rVV10": 72.0, "r²SCAN": 83.5, "PBEsol": 40.6, "LDA": 31.3, "HSE06": 66.5}, "polarisation_uC_per_cm2": {"r²SCAN+rVV10": 107.3, "r²SCAN": 107.9, "PBEsol": 103.4, "LDA": 103.1}, "steepest_slope_as_a_field_there_and_back_MV_per_cm": {"r²SCAN+rVV10": [12.7, 12.7], "r²SCAN": [14.1, 14.6], "PBEsol": [8.1, 8.1], "LDA": [6.9, 6.9]}, "reversed_state's_energy_meV_per_formula_unit": {"r²SCAN+rVV10": 0.0, "r²SCAN": 0.0, "PBEsol": 0.0, "LDA": 0.0}, "r²SCAN+rVV10": {"anions'_mean_travel_against_the_cations_A": 1.12, "effective_charge_of_an_anion_over_that_travel_e": -2.94, "images": {"charge_switched_uC_per_cm2": [0.0, 6.3, 14.3, 26.2, 43.0, 67.4, 109.4, 147.5, 171.7, 188.5, 200.2, 208.2, 214.5], "energy_meV_per_formula_unit": [0.0, 6.6, 22.0, 43.4, 62.8, 70.7, 67.3, 70.9, 62.8, 43.3, 22.1, 6.7, 0.0], "largest_force_left_eV_per_A": 0.04}}, "top": {"r²SCAN+rVV10": {"a_A": 3.49, "c_A": 4.448, "c_over_a": 1.274, "mean_u": 0.5355, "least_and_most_buckling_of_a_column_A": [-0.2, -0.12], "volume_per_cation_site_A3": 23.47, "by_element": {"Sc": {"coordination": 4.5, "bond_A": 2.061, "bader_charge_e": 1.88}, "Al": {"coordination": 4.3, "bond_A": 2.037, "bader_charge_e": 2.48}, "N": {"coordination": 4.4, "bond_A": 2.049, "bader_charge_e": -2.18}}}, "gap_eV": {"r²SCAN+rVV10": 2.51, "HSE06": 3.16}}}}, "lowest_free_path_found": {"search": "PET-MAD relaxed 10 paths, towards 1 reversed state. The one that was kept, by its r²SCAN+rVV10 top, began as the route by the layered hexagonal structure, taken as a moving front. It has 4 high summits in PET-MAD, of which r²SCAN+rVV10 refined 1.", "barrier_meV_per_formula_unit": {"r²SCAN+rVV10": 68.8, "r²SCAN": 80.9, "HSE06": 60.8}, "r²SCAN+rVV10": {"barrier_eV_per_cell": 3.3, "barrier_over_the_lowest_uniform_one": 0.96, "columns_at_the_top": {"under a fifth of the way": 0, "on their way": 24, "over four fifths of the way": 0}}, "top": {"r²SCAN+rVV10": {"a_A": 3.516, "c_A": 4.356, "c_over_a": 1.239, "mean_u": 0.5056, "least_and_most_buckling_of_a_column_A": [-0.12, 0.06], "volume_per_cation_site_A3": 23.32, "by_element": {"Sc": {"coordination": 4.8, "bond_A": 2.074, "bader_charge_e": 1.89}, "Al": {"coordination": 4.7, "bond_A": 2.066, "bader_charge_e": 2.48}, "N": {"coordination": 4.8, "bond_A": 2.07, "bader_charge_e": -2.19}}}, "gap_eV": {"r²SCAN+rVV10": 2.23, "HSE06": 2.99}}}, "changes": {"from": "AlN with Sc on 50% of the cation sites, stress-free", "the barrier to uniform reversal by the layered hexagonal structure, in meV per formula unit": {"r²SCAN+rVV10": 54.9, "r²SCAN": 58.6, "HSE06": 50.0, "methods_agree_on_the_sign": "yes among these, but the wurtzite phase isn't kept in PBEsol and LDA", "note": "The other case's record lists a doubt on this."}, "the barrier on the lowest free path found, in meV per formula unit": {"r²SCAN+rVV10": 56.0, "HSE06": 48.6, "methods_agree_on_the_sign": "yes among these, but the wurtzite phase isn't kept in PBEsol and LDA, and there is no value in r²SCAN", "note": "In the other case the free path's top may not be its true saddle. Its record lists a further doubt on this."}, "the polarisation that reverses by the layered hexagonal structure, in μC/cm²": {"r²SCAN+rVV10": 28.0, "r²SCAN": 22.0, "methods_agree_on_the_sign": "yes among these, but the wurtzite phase isn't kept in PBEsol and LDA", "note": "The other case's record lists a doubt on this."}}, "r²SCAN+rVV10_structure_at_the_top_by_the_layered_hexagonal_structure": {"cell_A": [[10.471, 0.0, 0.0], [0.0, 12.091, 0.0], [0.0, 0.0, 8.897]], "fractional_positions": {"Sc": "0.0000 0.0000 0.9651; 0.1667 0.2500 0.9651; 0.0000 0.0000 0.4651; 0.1667 0.2500 0.4651; 0.0000 0.5000 0.9651; 0.1667 0.7500 0.9651; 0.0000 0.5000 0.4651; 0.1667 0.7500 0.4651; 0.3333 0.0000 0.9651; 0.5000 0.2500 0.9651; 0.3333 0.0000 0.4651; 0.5000 0.2500 0.4651; 0.3333 0.5000 0.9651; 0.5000 0.7500 0.9651; 0.3333 0.5000 0.4651; 0.5000 0.7500 0.4651; 0.6667 0.0000 0.9651; 0.8333 0.2500 0.9651; 0.6667 0.0000 0.4651; 0.8333 0.2500 0.4651; 0.6667 0.5000 0.9651; 0.8333 0.7500 0.9651; 0.6667 0.5000 0.4651; 0.8333 0.7500 0.4651", "Al": "0.0000 0.1667 0.2127; 0.1667 0.4167 0.2127; 0.0000 0.1667 0.7127; 0.1667 0.4167 0.7127; 0.0000 0.6667 0.2127; 0.1667 0.9167 0.2127; 0.0000 0.6667 0.7127; 0.1667 0.9167 0.7127; 0.3333 0.1667 0.2127; 0.5000 0.4167 0.2127; 0.3333 0.1667 0.7127; 0.5000 0.4167 0.7127; 0.3333 0.6667 0.2127; 0.5000 0.9167 0.2127; 0.3333 0.6667 0.7127; 0.5000 0.9167 0.7127; 0.6667 0.1667 0.2127; 0.8333 0.4167 0.2127; 0.6667 0.1667 0.7127; 0.8333 0.4167 0.7127; 0.6667 0.6667 0.2127; 0.8333 0.9167 0.2127; 0.6667 0.6667 0.7127; 0.8333 0.9167 0.7127", "N": "0.0000 0.0000 0.2284; 0.1667 0.2500 0.2284; 0.0000 0.1667 0.4849; 0.1666 0.4167 0.4849; 0.0000 0.0000 0.7284; 0.1667 0.2500 0.7284; 0.0000 0.1667 0.9849; 0.1666 0.4167 0.9849; 0.0000 0.5000 0.2284; 0.1667 0.7500 0.2284; 0.0000 0.6667 0.4849; 0.1666 0.9167 0.4849; 0.0000 0.5000 0.7284; 0.1667 0.7500 0.7284; 0.0000 0.6667 0.9849; 0.1666 0.9167 0.9849; 0.3333 0.0000 0.2284; 0.5000 0.2500 0.2284; 0.3333 0.1667 0.4849; 0.5000 0.4167 0.4849; 0.3334 0.0000 0.7284; 0.5000 0.2500 0.7284; 0.3333 0.1667 0.9849; 0.5000 0.4167 0.9849; 0.3333 0.5000 0.2284; 0.5000 0.7500 0.2284; 0.3333 0.6667 0.4849; 0.5000 0.9167 0.4849; 0.3334 0.5000 0.7284; 0.5000 0.7500 0.7284; 0.3333 0.6667 0.9849; 0.5000 0.9167 0.9849; 0.6667 0.0000 0.2284; 0.8334 0.2500 0.2284; 0.6666 0.1667 0.4849; 0.8333 0.4167 0.4849; 0.6667 0.0000 0.7284; 0.8334 0.2500 0.7284; 0.6666 0.1667 0.9849; 0.8333 0.4167 0.9849; 0.6667 0.5000 0.2284; 0.8334 0.7500 0.2284; 0.6666 0.6667 0.4849; 0.8333 0.9167 0.4849; 0.6667 0.5000 0.7284; 0.8334 0.7500 0.7284; 0.6666 0.6667 0.9849; 0.8333 0.9167 0.9849"}}, "notes_on_the_results": {"doubts": ["In PBEsol and LDA no saddle was found near the free path's top, so it has no value there."]}, "run_times": ["one route's r²SCAN+rVV10 relaxations and elastic bands in our DFT code, with starts and steps from PET-MAD (96 atoms): 431 s on 8 vCPUs (AMD EPYC).", "a search for paths with PET-MAD, and its r²SCAN+rVV10 saddles in our DFT code, 2 runs (96 atoms): 4,168 to 8,215 s each on 8 vCPUs (AMD EPYC, Intel Xeon).", "r²SCAN+rVV10 single points in our DFT code, with a search for lower electronic states and Bader charges (96 atoms): 662 s on 8 vCPUs (AMD EPYC).", "the phases, bands and saddle relaxed again in r²SCAN, in our DFT code, with steps from PET-MAD (96 atoms): 534 s on 8 vCPUs (AMD EPYC).", "r²SCAN single points in our DFT code, with a search for lower electronic states (96 atoms): 294 s on 8 vCPUs (AMD EPYC).", "the phases, bands and saddle relaxed again in PBEsol, in our DFT code, with steps from PET-MAD (96 atoms): 669 s on 8 vCPUs (AMD EPYC).", "PBEsol single points in our DFT code, with a search for lower electronic states (96 atoms): 106 s on 8 vCPUs (AMD EPYC).", "the phases, bands and saddle relaxed again in LDA, in our DFT code, with steps from PET-MAD (96 atoms): 689 s on 8 vCPUs (Intel Xeon).", "LDA single points in our DFT code, with a search for lower electronic states (96 atoms): 118 s on 8 vCPUs (AMD EPYC).", "HSE06 single points in our DFT code, with a search for lower electronic states (96 atoms): 1,380 s on 16 vCPUs (AMD EPYC).", "r²SCAN+rVV10 single points in our DFT code, with a search for lower electronic states and Berry phases (96 atoms): 1,760 s on 8 vCPUs (Intel Xeon).", "r²SCAN single points in our DFT code, with a search for lower electronic states and Berry phases (96 atoms): 649 s on 8 vCPUs (AMD EPYC).", "PBEsol single points in our DFT code, with a search for lower electronic states and Berry phases (96 atoms): 178 s on 8 vCPUs (Intel Xeon).", "LDA single points in our DFT code, with a search for lower electronic states and Berry phases (96 atoms): 344 s on 8 vCPUs (Intel Xeon)."]}